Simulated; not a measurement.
{"formula": "IrO2", "space_group": "Pa-3", "property": "magnetic ground state among collinear orders", "method": {"name": "r²SCAN", "program": "The DFT code, and the DFT code for spin–orbit coupling, in r²SCAN's locally collinear form", "known_error": "On oxides and halides that come out as metals without a U in our tests, it told rightly whether a magnet has a net moment or is an antiferromagnet in 25 of 44, and gave moments to 32 of 38 that have no magnetic order."}, "notes": ["The moments are spins alone, and a site's is that within a sphere whose radius is about 0.4 of its atom's shortest bond.", "The values with spin–orbit coupling rest on a further run, with no atom moved and the spins started along c. All the others leave it out.", "The polarisation is averaged over about 0.1 eV.", "A real form can lie above another if it is made at high pressure or temperature. DFT can also misrank two forms, as r²SCAN puts rutile above anatase, and hcp Co above bcc.", "Without a U, r²SCAN can turn an insulating oxide or halide with moments into a metal.", "r²SCAN can give a metal moments that are too large, or that the real one lacks, and can choose the wrong order."], "caution": "Some of these results are doubtful; see the notes after them.", "structure": {"cell": {"a": 4.884}, "sites": [["Ir", "4a", 0, 0, 0], ["O", "8c", 0.3494, 0.3494, 0.3494]], "relaxed_in": "r²SCAN", "starting_structure": "a calculated one from the Materials Project"}, "values": {"magnetic_order": "ferromagnetic", "kind_of_order_is_decided_in_this_method": true, "net_moment_μB_per_formula_unit": 0.63, "magnetisation_T": 0.25, "site_moments_μB": {"Ir": 0.28, "O": 0.12}, "spin_polarisation_at_fermi_level_percent": 22, "with_spin_orbit": {"sizes_of_spin_moments_μB": {"Ir": 0.21}, "net_spin_moment_μB_per_formula_unit": 0.48}, "without_it_on_the_same_k_points": {"sizes_of_spin_moments_μB": {"Ir": 0.28}, "net_spin_moment_μB_per_formula_unit": 0.64}, "list_of_orders": [{"order": "parallel spins", "energy_meV_per_magnetic_atom": 0}, {"order": "spins opposed in all of the Ir–Ir pairs at 4.88 Å (0.2 μB on only 1/4 of the Ir)", "energy_meV_per_magnetic_atom": 12.2}, {"order": "spins opposed in 1/3 of the Ir–Ir pairs at 3.45 Å and 1/3 at 4.88 Å", "energy_meV_per_magnetic_atom": 12.3}, {"order": "no moments", "energy_meV_per_magnetic_atom": 15.1}]}, "ground_state": {"method": "r²SCAN", "program": "The DFT code, and the DFT code for spin–orbit coupling, in r²SCAN's locally collinear form", "energy_above_hull_meV_per_atom": 82}, "notes_on_the_results": {"notes": ["By their coarse meshes of k-points, the list's energies can be several meV off.", "The crystal lies 82 meV per atom above another structure of this formula, a measured one (COD 2101854) in space group P4_2/mnm.", "This is the lowest state found from seven collinear starts. The list's distances and energies, per Ir, are from rougher runs with fewer k-points, on the structure relaxed from parallel spins. An order that turns over less often, as with two layers up and two down, lies closer to parallel spins, at +9.3 meV per Ir with the full k-points, but isn't counted as the best other state.", "Spin–orbit coupling takes the ground state's density of states at the Fermi level from 0.48 to 0.59 per eV per atom.", "The run with the coupling was started afresh, and also from larger moments. The starts ended within 0.1 meV per atom of each other, and the first is given.", "With spin–orbit coupling, Ir's spin density can point many ways within each atom, and r²SCAN has no unique form for that. The run with it takes the locally collinear form, which follows the spin's direction at each point. The gap and Ir's spin can depend strongly on that choice, and on the code. The projected form, which is the DFT code's default and takes only the spin along one axis, tends to give narrower gaps, and the multicollinear form wider ones. None is known to be the most accurate.", "The integral of the spin density's size, whatever its direction, is 0.50 μB per formula unit with the coupling and 0.65 without it."]}}